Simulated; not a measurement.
{"formula": "YRu2As2", "space_group": "I4/mmm", "property": "relaxed structure and formation energy", "method": {"name": "r²SCAN", "program": "dft", "known_error": "On compounds other than oxides and halides in our tests, it missed measured formation enthalpies by 0.06 eV per atom and volumes by 1.6% on average. Its competing phases and elements may have used any of our builds. Put on one zero, their energies agreed within 0.13 meV per atom in nine of ten, but about one magnetic run in fifty ended in another state."}, "notes": ["A learned potential took the relaxation's first steps, and DFT finished it. No distortion of lower symmetry was looked for, except any that an order of spins or orbitals brings, so the crystal may be unstable against one.", "The hull is built from a list of measured and predicted phases of these elements, in the same method. Most of those were relaxed by a learned potential and then loosely by DFT, which in a few left the potential's cell as it was.", "In our tests the cohesive energies of 22 transition metals missed by 0.4 eV per atom on average, and a compound carries its elements' errors in proportion.", "The states at the Fermi level are averaged over about 0.1 eV.", "The formation energy is relative to hcp Y (ferromagnetic in r²SCAN, unlike the real metal; the moments lower that metal by about 40 meV per Y atom), hcp Ru and black As (not its usual form).", "Our list of phases has no other structure of this formula, so none was compared."], "structure": {"cell": {"a": 4.161, "c": 10.081}, "sites": [["Y", "2a", 0, 0, 0], ["Ru", "4d", 0, 0.5, 0.25], ["As", "4e", 0, 0, 0.372]], "relaxed_in": "r²SCAN", "before_relaxation": {"source": "a calculated one from the Open Quantum Materials Database", "space_group": "I4/mmm", "cell": {"a": 4.169, "c": 10.177}, "sites": [["Y", "2a", 0, 0, 0], ["Ru", "4d", 0, 0.5, 0.25], ["As", "4e", 0, 0, 0.3727]]}}, "values": {"formation_energy_eV_per_atom": -0.786, "energy_above_hull_meV_per_atom": 75, "cohesive_energy_eV_per_atom": 5.28, "band_gap_eV": 0.0, "states_at_fermi_level_per_eV_per_atom": 0.41, "unenhanced_sommerfeld_coefficient_mJ_per_K2_per_mol_of_atoms": 0.96, "density_g_per_cm3": 8.39, "volume_Å3_per_atom": 17.46, "magnetic_order": "none", "dimensions_of_bonding": 3, "is_polar": false, "nearest_neighbours_Å": {"Ru–As": 2.42, "Y–As": 3.21}, "neighbours": {"Y": "8 As at 3.21 Å and 8 Ru at 3.27 Å [2 more As at 3.75 Å]", "Ru": "4 As at 2.42 Å, 4 Ru at 2.94 Å and 4 Y at 3.27 Å [RuAs₄ tetrahedron, angles 105 to 119°]", "As": "4 Ru at 2.42 Å, 1 As at 2.58 Å and 4 Y at 3.21 Å"}, "lowest_mixture_of_other_formulas": [{"formula": "YAs", "space_group": "Fm-3m", "share_of_atoms": 0.4, "formation_energy_eV_per_atom": -1.816, "structure_is_from": "the Materials Project"}, {"formula": "RuAs2", "space_group": "Pnnm", "share_of_atoms": 0.3, "formation_energy_eV_per_atom": -0.451, "structure_is_from": "the Materials Project"}, {"formula": "Ru", "share_of_atoms": 0.3}], "energy_above_that_mixture_meV_per_atom": 75}, "notes_on_the_results": {"notes": ["Through its 8 As, Y shares faces with 4 Y, edges with 4 Y and 8 Ru, and corners with 16 Ru. Through its 4 As, Ru shares edges with 4 Y and 4 Ru, and corners with 8 Y and 4 Ru (Ru–As–Ru 119°).", "The relaxed crystal is itself among the listed phases, one built by analogy with a form of LaRu₂As₂.", "No lower state came from starting with parallel spins."]}, "run_times": {"relaxation_and_ground_state": ["The learned potential PET-MAD, first guess at the structure, which DFT may not use (5 atoms): 17 s on 4 vCPUs (Intel Xeon).", "r²SCAN single point, 5 runs (5 atoms): from 6 s (128 k-points, spin-polarised) to 13 s (400 k-points, spin-polarised, light settings) on 4 vCPUs (Intel Xeon), summing to 45 s.", "r²SCAN relaxation (5 atoms, 512 k-points, 5 steps): 14 s on 4 vCPUs (Intel Xeon).", "r²SCAN single point with band energies (5 atoms, 512 k-points, bands at 210 k-points): 13 s on 4 vCPUs (Intel Xeon).", "Together these used 5.9 vCPU-minutes."]}}